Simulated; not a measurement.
{"formula": "NaNdGa4Se8", "space_group": "Fddd", "property": "orbital make-up of the electronic states", "method": {"name": "r²SCAN+rVV10, with Löwdin's projections of the states", "program": "our DFT code", "known_error": "In our tests on 61 crystals, our DFT code and VASP agreed within 0.05 eV on a centre and 1 point on a share nine times in ten, but another choice of orbitals often changes a share by 10 to 60% of itself, and typically moves a centre by 0.1 eV, or by 0.3 for an early metal's d and 0.7 for a metal's p."}, "notes": ["Our DFT code projects the states on free atoms' orbitals, made orthogonal by Löwdin's method, and our own script averages over energy, so counts and shares are approximate.", "A shell's centre is the mean energy of the middle 80% of its filled states, over all its element's atoms, and its marks are the means around their 10% and 90% points. Its count includes its share of the bonds, so a formally empty shell has one too.", "Energies are from the valence-band top, and states are counted down to −17 eV. A shell may have gaps between its marks, so its centre is a mean and needn't be a level. Weight in a distant band can pull a mark far out, and the centre too.", "The shares of the highest filled and the lowest empty state are means over any states that are degenerate with them. Those within 0.3 eV can differ, since a flatter band nearby can outweigh that state.", "The rest of the states lies in shells that aren't named, such as most elements' outer s, or in no orbital, as between the atoms. Most metals' empty p shells aren't projected on, so their neighbours' counts and shares take in part of that weight.", "The d shell of Nd is wide enough to take in part of the neighbours' states, so its weight in the filled states can be too high.", "These states are calculated without spin–orbit coupling, which would split Se 4p.", "The remaining notes are on the crystal's structure and ground state.", "Nd is calculated as trivalent, with its 4f electrons held in the core, so their moment and levels are left out. Its PAW file is pslibrary's, regenerated with an added f projector that was set by agreement with VASP.", "The gap in r²SCAN+rVV10 is typically 20 to 30% too narrow, by our tests."], "values": {"filled_shells": {"Nd 5d": {"electrons_per_atom": 1.7, "centre_eV": null, "lower_mark_eV": null, "upper_mark_eV": -0.8}, "Ga 4s": {"electrons_per_atom": 1.0, "centre_eV": -6.78, "lower_mark_eV": -13.1, "upper_mark_eV": -3.7}, "Ga 4p": {"electrons_per_atom": 1.7, "centre_eV": null, "lower_mark_eV": null, "upper_mark_eV": -1.3}, "Se 4p": {"electrons_per_atom": 4.6, "centre_eV": -2.03, "lower_mark_eV": -4.9, "upper_mark_eV": -0.5}}, "shares_within_0.3_eV_of_the_valence_band_top_percent": {"Se 4p": 93, "Ga 4p": 2, "Nd 5d": 1, "the rest": 3}, "shares_within_0.3_eV_of_the_conduction_band_bottom_percent": {"Nd 5d": 51, "Ga 4s": 23, "Se 4p": 13, "Ga 4p": 6, "the rest": 7}, "shares_of_the_highest_filled_state_percent": {"Se 4p": 95, "Ga 4p": 2, "the rest": 2}, "shares_of_the_lowest_empty_state_percent": {"Nd 5d": 52, "Ga 4s": 24, "Se 4p": 11, "Ga 4p": 6, "the rest": 6}}, "structure": {"origin_choice": 2, "cell": {"a": 12.702, "b": 21.033, "c": 21.042}, "sites": [["Na", "16f", 0.125, 0.3717, 0.125], ["Nd", "8a", 0.125, 0.125, 0.125], ["Nd", "8b", 0.125, 0.125, 0.625], ["Ga", "32h", 0.0844, 0.2506, 0.305], ["Ga", "32h", 0.1241, 0.2525, 0.7601], ["Se", "32h", 0.0024, 0.0024, 0.1577], ["Se", "32h", 0.0026, 0.0875, 0.0017], ["Se", "32h", 0.005, 0.0871, 0.5018], ["Se", "32h", 0.0154, 0.2512, 0.5843]], "relaxed_in": "r²SCAN+rVV10", "starting_structure": "a measured one from the Crystallography Open Database"}, "ground_state": {"method": "r²SCAN+rVV10", "program": "our DFT code", "energy_above_hull_meV_per_atom": 1, "magnetic_order_without_4f_moments": "none"}, "notes_on_the_results": {"notes": ["Part of Nd 5d lies far down, among the s bands, which pull its lower mark down to −10.1 eV, and can pull its centre too, which comes out at −2.60 eV, so neither is given as a value.", "Part of Ga 4p lies far down, among the s bands, which pull its lower mark down to −12.6 eV, and can pull its centre too, which comes out at −5.41 eV, so neither is given as a value."]}, "run_times": {"this_property": ["Our DFT code, r²SCAN+rVV10 single point with density of states (56 atoms, 3×3×3 k-mesh, 6×6×6 k-mesh for the density of states): 49 min on 16 vCPUs (Intel Xeon)."]}}